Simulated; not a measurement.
{"material": "amorphous Ge₄₀As₂₅S₃₅", "nominal_atomic_percent": {"As": 25.0, "Ge": 40.0, "S": 35.0}, "how_its_cells_were_made": "A learned potential (a NEP) cooled 6 melts of about 100 atoms (starting temperature 1200 K) at 0.7 K/ps, under 0.3 GPa, and another, PET-MAD, annealed them. VASP, in r²SCAN+rVV10 without spin, then relaxed each glass's atoms and volume at 0 K. The melts were cooled under a load, which was chosen to bring six trial glasses near their measured densities. So fast a quench leaves more disorder than a real glass has, and the composition may really crystallise or unmix.", "cells": 6, "density": {"method": "The volume that VASP's r²SCAN+rVV10 gave after the learned potential's quench.", "known_error": "It was about 4% under the measured density in 32 chalcogenide glasses and films.", "g_per_cm3": 4.04}, "thermal_conductivity": {"method": "Calculated by the harmonic theory of Allen and Feldman, in r²SCAN+rVV10 without spin, by our plane-wave PAW DFT code. That relaxed each cell's atoms again at its volume, to 0.003 eV/Å, and found its force constants by perturbation theory, at 300 eV and Γ. They were interpolated to 4×4×4 wavevectors, with the long-ranged forces of the Born charges. Those forces are left out in cells 1, 2 and 5, where the filled and empty levels at that k-point, which may be a defect's, lie within 0.5 eV, and the levels there are smeared by 0.05 eV. A mode's diffusivity sums its couplings to the others by the heat flux, and we gave that sum's delta function a Gaussian's standard deviation of 0.54 to 0.57 meV, which is four spacings of the lower half of the modes. The modes have Bose–Einstein statistics, and the structure is frozen at every temperature. Anharmonicity, the long free paths of sound waves, any electrons' heat and a film's interfaces are left out.", "known_error": "It usually reads low, and it failed its check on changes. For about 35 chalcogenide glasses and films at room temperature, it gave a median of about 0.75 of the measured value, and 0.6 to 1.15 for eight in ten. Most bulk selenides read about 0.7, as did Ge₂Sb₂Te₅, the best-measured film, while one laboratory's films and two Te-rich glasses mostly read high. It followed the changes among bulk Ge–Ga–Se glasses, but among like tellurides it did worse than assuming none. Other temperatures are unchecked, and many such glasses soften or crystallise below 600 K.", "numerical_tests": "In tests on about ten chalcogenide cells, another k-point moved the value at 300 K by up to 4%, and the recommended 500 eV by about 1% at most. Leaving out the Born charges' forces lowered it by 2 to 6%. VASP's force constants, with our own sum, gave 7% more in one cell. Twice the atoms moved GeSe₂'s by −1 ± 3%.", "at_300_k_w_per_m_k": 0.243, "its_standard_error_over_the_cells": 0.003, "by_cell_at_300_k_w_per_m_k": {"1": 0.253, "2": 0.239, "3": 0.249, "4": 0.242, "5": 0.237, "6": 0.239}, "thermal_diffusivity_at_300_k_mm2_per_s": 0.155, "by_temperature_w_per_m_k": {"100 K": 0.206, "150 K": 0.227, "200 K": 0.236, "250 K": 0.24, "300 K": 0.243, "400 K": 0.246, "500 K": 0.248, "600 K": 0.248}}, "minimum_thermal_conductivity": {"method": "Cahill and Pohl's formula, for comparison, with the speeds of sound from Voigt's averages of VASP's r²SCAN+rVV10 elastic constants. For those a learned potential proposed how the ions follow a strain.", "known_error": "It reads high. For about 35 chalcogenides, the value at 300 K was a median 1.3 times the measured one, and 1.1 to 2.1 for eight in ten. Such cells' Young's moduli average about 14% under the measured ones, so the speeds are probably a little low.", "longitudinal_and_transverse_speeds_km_per_s": [3.42, 1.95], "at_300_k_w_per_m_k": 0.47, "at_high_temperature_w_per_m_k": 0.49}, "thermodynamics": {"method": "Our harmonic sums over the same r²SCAN+rVV10 modes of our DFT code, at constant volume.", "known_error": "They weren't checked against measurements. They leave out anharmonicity, expansion, the glass transition and the configurational entropy.", "heat_capacity_j_per_g_k": {"100 K": 0.248, "150 K": 0.317, "200 K": 0.354, "250 K": 0.376, "300 K": 0.389, "400 K": 0.403, "500 K": 0.41, "600 K": 0.414}, "vibrational_entropy_at_300_k_j_per_k_and_mole_of_atoms": 33.7, "zero_point_energy_mev_per_atom": 34.8}, "vibrations": {"method": "Our sums over the same harmonic r²SCAN+rVV10 modes and Allen–Feldman diffusivities of our DFT code, with the cells pooled. A participation ratio is 1 where all atoms share a mode's energy equally.", "known_error": "They weren't checked against measurements. In four cells of various glasses, VASP's wavenumbers agreed within about 5 cm⁻¹ (root mean square). So small a cell describes the lowest band poorly, and overstates a localised mode's participation ratio.", "columns": ["per cent of the modes", "their mean diffusivity in mm²/s", "per cent of the conductivity at 300 K", "their mean participation ratio at Γ", "per cent of the infrared intensity at Γ, by the Born charges of cells 3, 4 and 6"], "by_wavenumber_per_cm": {"0 to 50": [6.6, 0.535, 24.8, 0.45, 0.8], "50 to 100": [20.2, 0.286, 40.2, 0.5, 4.1], "100 to 150": [18.2, 0.167, 20.8, 0.43, 8.2], "150 to 200": [11.6, 0.075, 5.7, 0.26, 7.2], "200 to 250": [14.1, 0.041, 3.7, 0.18, 8.8], "250 to 300": [10.1, 0.029, 1.8, 0.12, 17.4], "300 to 350": [8.8, 0.03, 1.5, 0.09, 30.0], "350 to 400": [9.0, 0.03, 1.4, 0.09, 20.5], "400 to 450": [1.4, 0.007, 0.1, 0.04, 3.1]}}, "dielectric_response": {"method": "Perturbation theory in r²SCAN+rVV10 by our DFT code, on one shifted k-point, with the ions' part from the harmonic modes at Γ. One soft mode can dominate that part in a cell, so these are medians over cells 3, 4 and 6.", "known_error": "These weren't checked against measurements, and defect levels in a quenched cell's gap can inflate them. In 99 chalcogenide cells the electronic constant was a median 6% above that of a method in VASP, and the static one 9%. In cells 3, 4 and 6, the program warned that the k-points may be too few for this response.", "electronic_dielectric_constant": 10.8, "static_dielectric_constant": 16.7, "mean_born_charges_e": {"As": -0.27, "Ge": 2.01, "S": -2.03}}, "run_times": ["r²SCAN+rVV10 relaxation, perturbation theory and Allen–Feldman sums in our DFT code, 3 runs (97 to 103 atoms): 396 to 694 s each on 16 vCPUs (AMD EPYC).", "r²SCAN+rVV10 relaxation, perturbation theory with a field and Allen–Feldman sums in our DFT code, 3 runs (97 to 103 atoms): 617 to 731 s each on 16 vCPUs (AMD EPYC)."]}